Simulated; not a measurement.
{"formula": "LaRhIr2", "space_group": "R-3m", "property": "Mössbauer parameters", "of": {"nucleus": "193Ir"}, "method": {"name": "r²SCAN", "program": "dft", "known_error": "These runs use's own PAW data, which differ from the ground state's."}, "notes": ["Spin–orbit coupling is left out, which can move the gradients at and beside Ir. In our tests it moved some heavy elements' by next to nothing, and Bi's in Bi₂Se₃ by over half."], "structure": {"cell": {"a": 5.347, "c": 26.685}, "sites": [["La", "3a", 0, 0, 0], ["La", "6c", 0, 0, 0.1392], ["Rh", "3b", 0, 0, 0.5], ["Rh", "6c", 0, 0, 0.3322], ["Ir", "18h", 0.1657, 0.8343, 0.4136]], "relaxed_in": "r²SCAN", "starting_structure": "a guess, made by putting other elements into another crystal's structure, and relaxing or resizing it with learned potentials"}, "values": {"sites": {"Ir": {"isomer_shift_mm_per_s": 1.28, "quadrupole_splitting_mm_per_s": -2.9, "Vzz_1e21_V_per_m2": -18.7, "asymmetry": 0.19, "Vzz_axis": "at 40° to its shortest bond (to Rh)"}}}, "ground_state": {"method": "r²SCAN", "program": "dft", "energy_above_hull_meV_per_atom": 0, "magnetic_order": "none"}, "notes_on_the_results": {"notes": ["The parameters are for atoms at rest. Velocities are for the γ ray of 73 keV. The splitting has the sign of eQVzz, for the ground level's tabulated quadrupole moment Q of +751 mb (Stone, IAEA, INDC(NDS)-0833, 2021).", "By Löwdin's projections in the DFT code, Ir's d orbitals hold 7.92 electrons, and dxy + dx²−y² − (dxz + dyz)/2 − dz² is +0.23, with z along the axis of Vzz. These counts move charge from anions to cations, so they compare only between sites with like neighbours, and to about 0.03 electron. A positive imbalance makes Vzz more positive, but uneven p orbitals, which aren't counted, often outweigh it.", "The isomer shift is against Ir metal, from the density at the nucleus by a straight line that is fitted to the measured shifts of 7 sites. So few sites make the known error itself unsure, and five of them are complex ions, which we calculated in salts of our own choice."]}, "run_times": {"this_property": ["r²SCAN single point with electric field gradients (12 atoms, 864 k-points): 2.4 min on 4 vCPUs (Intel Xeon).", "r²SCAN single point with electric field gradients on a coarser k-mesh as a check (12 atoms, 500 k-points): 3.0 min on 4 vCPUs (Intel Xeon).", "r²SCAN single point (12 atoms, 500 k-points): 51 s on 4 vCPUs (AMD EPYC).", "Together these used 25 vCPU-minutes."]}}